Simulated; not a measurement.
{"formula": "Y3Rh2Ir", "space_group": "P-3m1", "property": "electric field gradients and quadrupole couplings", "method": {"name": "r²SCAN", "program": "dft", "known_error": "These runs use's own PAW data, which differ from the ground state's."}, "notes": ["The gradients are for atoms at rest. Vzz is the tensor's principal value of largest size. A coupling is the size of eQVzz/h, for the isotope's tabulated quadrupole moment Q (Stone, IAEA, INDC(NDS)-0833, 2021). A site's number counts its element's sites in the structure's order.", "Spin–orbit coupling is left out, which can move the gradients at and beside Ir. In our tests it moved some heavy elements' by next to nothing, and Bi's in Bi₂Se₃ by over half."], "caution": "Some of these results are doubtful; see the notes after them.", "structure": {"cell": {"a": 4.829, "c": 11.836}, "sites": [["Y", "2c", 0, 0, 0.2492], ["Y", "2d", "1/3", "2/3", 0.0834], ["Y", "2d", "1/3", "2/3", 0.5841], ["Rh", "1a", 0, 0, 0], ["Rh", "1b", 0, 0, 0.5], ["Rh", "2d", "1/3", "2/3", 0.335], ["Ir", "2d", "1/3", "2/3", 0.8333]], "relaxed_in": "r²SCAN", "starting_structure": "a calculated one from the Alexandria database"}, "values": {"sites": {"Y1": {"Vzz_1e21_V_per_m2": 0.88, "asymmetry": 0.0}, "Y2": {"Vzz_1e21_V_per_m2": 0.18, "asymmetry": 0.0}, "Y3": {"Vzz_1e21_V_per_m2": -1.02, "asymmetry": 0.0}, "Rh1": {"Vzz_1e21_V_per_m2": 0.06, "asymmetry": 0.0}, "Rh2": {"Vzz_1e21_V_per_m2": -0.61, "asymmetry": 0.0}, "Rh3": {"Vzz_1e21_V_per_m2": -0.04}, "Ir": {"Vzz_1e21_V_per_m2": 0.44, "asymmetry": 0.0, "Vzz_axis": "along c (towards a neighbouring Y)", "isotope": "191Ir", "quadrupole_coupling_size_MHz": 8.7, "highest_NQR_line_MHz": 4.35}}}, "ground_state": {"method": "r²SCAN", "program": "dft", "energy_above_hull_meV_per_atom": 0, "magnetic_order": "none"}, "notes_on_the_results": {"notes": ["At Ir, a coarser mesh of k-points changes the gradient by 17%.", "By Löwdin's projections in the DFT code, Ir's d orbitals hold 8.14 electrons, and dxy + dx²−y² − (dxz + dyz)/2 − dz² is 0.00, with z along the axis of Vzz. These counts move charge from anions to cations, so they compare only between sites with like neighbours, and to about 0.03 electron. A positive imbalance makes Vzz more positive, but uneven p orbitals, which aren't counted, often outweigh it.", "The gradient at Ir is less sure than the known error says.", "At Y1, Y2, Y3, Rh1, Rh2 and Rh3, a coarser mesh of k-points may change the gradient by up to a quarter, or by 0.04 × 10²¹ V/m² where it is small.", "At Rh3 the asymmetry comes out as 0.00. Only Vzz is given as a value, and it shows only that the gradient is near zero, since in a metal so small a one may be mostly the k-mesh's noise."]}, "run_times": {"this_property": ["r²SCAN single point with electric field gradients (12 atoms, 882 k-points): 80 s on 4 vCPUs (Intel Xeon).", "r²SCAN single point with electric field gradients on a coarser k-mesh as a check (12 atoms, 450 k-points): 35 s on 4 vCPUs (Intel Xeon).", "r²SCAN single point (12 atoms, 450 k-points): 41 s on 4 vCPUs (AMD EPYC).", "Together these used 10 vCPU-minutes."]}}